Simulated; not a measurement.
{"formula": "Ag2TeBr6", "space_group": "R-3", "property": "relaxed structure and formation energy", "method": {"name": "r²SCAN+rVV10", "program": "dft", "known_error": "On layered crystals in our tests, it missed measured formation enthalpies by 0.08 eV per atom and volumes by 1.9% on average. Its competing phases and elements may have used any of our builds. Put on one zero, their energies agreed within 0.13 meV per atom in nine of ten, but about one magnetic run in fifty ended in another state."}, "notes": ["The values with spin–orbit coupling rest on a further run, with no atom moved. All the others leave it out.", "The hull is built from a list of measured and predicted phases of these elements, in the same method. Most of those were relaxed by a learned potential and then loosely by DFT, which in a few left the potential's cell as it was.", "In our tests the cohesive energies of 22 transition metals missed by 0.4 eV per atom on average, and a compound carries its elements' errors in proportion.", "The formation energy is relative to fcc Ag, trigonal Te and solid Br₂.", "Our list of phases has no other structure of this formula, so none was compared.", "r²SCAN+rVV10 puts Cu's and Ag's filled d levels too high, so such a compound's gap is typically 1 to 2 eV too narrow, and can close.", "With spin–orbit coupling a gap in r²SCAN+rVV10 is usually too narrow, so it needn't be nearer the real one than the gap without."], "values": {"formation_energy_eV_per_atom": -0.413, "energy_above_hull_meV_per_atom": 3, "cohesive_energy_eV_per_atom": 2.38, "band_gap_eV": 2.15, "gap_is_direct": false, "least_direct_gap_eV": 2.18, "density_g_per_cm3": 5.23, "volume_Å3_per_atom": 29.0, "magnetic_order": "none", "formation_energy_with_spin_orbit_eV_per_atom": -0.404, "band_gap_with_spin_orbit_eV": 1.86, "least_direct_gap_with_spin_orbit_eV": 1.95, "dimensions_of_bonding": 2, "is_polar": false, "nearest_neighbours_Å": {"Te–Br": 2.73, "Ag–Br": 2.82}, "neighbours": {"Ag": "6 Br (3 at 2.82 and 3 at 2.93 Å) [AgBr₆ octahedron, angles 85 to 99°]", "Te": "6 Br at 2.73 Å [TeBr₆ octahedron]", "Br": "1 Te at 2.73 Å and 2 Ag at 2.82 and 2.93 Å"}, "lowest_mixture_of_other_formulas": [{"formula": "TeBr4", "space_group": "C2/c", "share_of_atoms": 0.556, "formation_energy_eV_per_atom": -0.4, "structure_is_from": "the Materials Project"}, {"formula": "AgBr", "space_group": "Fm-3m", "share_of_atoms": 0.444, "formation_energy_eV_per_atom": -0.436, "structure_is_from": "the Materials Project"}], "energy_above_that_mixture_meV_per_atom": 3}, "structure": {"cell": {"a": 7.001, "c": 18.444}, "sites": [["Ag", "6c", 0, 0, 0.3205], ["Te", "3a", 0, 0, 0], ["Br", "18f", 0.0166, 0.3265, 0.0857]], "relaxed_in": "r²SCAN+rVV10", "before_relaxation": {"source": "a calculated one, made by putting other elements into a structure from the Materials Project or the Crystallography Open Database and relaxing it with the learned potential PET-OMat", "space_group": "R-3", "cell": {"a": 7.181, "c": 21.735}, "sites": [["Ag", "6c", 0, 0, 0.3275], ["Te", "3a", 0, 0, 0], ["Br", "18f", 0.0064, 0.3187, 0.0722]]}}, "notes_on_the_results": {"notes": ["DFT reaches this structure both by itself and after a learned potential has taken the relaxation's first steps. No distortion of lower symmetry was looked for, except any that an order of spins or orbitals brings, so the crystal may be unstable against one.", "Through its 6 Br, Ag shares edges with 3 Ag and 3 Te. Through its 6 Br, Te shares edges with 6 Ag.", "The strongest bonds, judged by their lengths, form layers, and the shortest contact between those is Br–Br at 3.77 Å.", "No moments survive from a start with parallel spins.", "The band gap is indirect, from a point near k = (0.2, 0.15, 0.43) to the zone-boundary point k = (0.5, 0, 0.5). At their nearest, the two edges' k-points lie 0.27 Å⁻¹ apart. The least direct gap lies at a point near k = (0.22, 0.12, 0.36). Here k is in the reciprocal axes of the conventional cell."]}, "run_times": {"relaxation_and_ground_state": ["r²SCAN+rVV10 single point, 3 runs (9 atoms): from 3 s (3×3×3 k-mesh) to 17 s (32 k-points, spin-polarised) on 4 vCPUs, summing to 29 s.", "r²SCAN+rVV10 relaxation, 3 runs (9 atoms): from 5 s (3×3×3 k-mesh, 2 steps) to 20 s (50 k-points, 7 steps) on 4 vCPUs, summing to 34 s.", "r²SCAN+rVV10 relaxation (9 atoms, 162 k-points, 2 steps): 4 s on 16 vCPUs (AMD EPYC).", "r²SCAN+rVV10 single point with band energies, 3 runs (9 atoms, 50 k-points): from 5 s (bands at 15 k-points) to 12 s (bands at 39 k-points) on 4 vCPUs (Intel Xeon 6975P-C), summing to 24 s.", "r²SCAN+rVV10+SOC single point with band energies (9 atoms, 3×3×3 k-mesh, bands at 11 k-points): 8 s on 16 vCPUs (Intel Xeon).", "r²SCAN+rVV10+SOC single point with band energies (9 atoms, 3×3×3 k-mesh, with a search for the band edges over many further k-points): 3 s on one H100 GPU.", "Together these used 9.0 vCPU-minutes and 3 s of an H100."]}}